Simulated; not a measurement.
{"material": "amorphous SiO₂/largely crystalline HfO₂ with an oxide layer of 50% Mg and 50% Nb, at 10.9×10¹⁴ cations/cm²", "family": "thinner and thicker dipole layers between amorphous silica and largely crystalline hafnia", "design": {"dopant": "Mg", "codopant": "Nb", "share": 50, "cations": 12}, "added_cations_1e14_per_cm2": {"Mg": 5.44, "Nb": 5.44}, "method": "Learned potentials made this structure. NEP89 quenched the two films, and PET-MAD relaxed them, and then, with every mass set to 25 u, melted the middle of the stack at 5000 K, held it at 3200 K for 4.5 ps, cooled it to 1400 K in 9 ps and then to 100 K, and relaxed it. r²SCAN at 500 eV (PAW, Γ point, dipole correction) then relaxed it for up to 12 steps, towards 0.12 eV/Å. Atoms tagged 0 stayed where the potentials put them, and those tagged 2 moved as one body. The undoped stacks' and crystalline oxides' values were calculated beforehand in the DFT code, with the same PAW files. A threshold shift is the vacuum step of a blank, which is the same stack with a layer of HfO₂, less this stack's. The blank's layer has as many cations as this one. What HSE06 adds to the blank is taken from a blank with eight. No cell was tested for whether bonds still join the silica to the hafnia.", "check_against_measurements": "At this dose the method failed its check. With La, Al and Y, mean shifts from the blank were 0.37 V off, where predicting no shift gives 0.29, though the three came out in the measured order. From the stack with no layer, which wasn't the check's zero, they were 0.20 V off. The measured values were interpolated or scaled from other doses, and the other elements and quantities are unchecked at this one. Measured with Mg alone, in other stacks: −0.2 V (Ritzenthaler et al., ICICDT 2015) and −0.5 V (Sato et al., VLSI Symposium 2008), both at unknown doses. No measured shift was compared for Nb.", "limits": "There is no silicon channel, gate metal or fixed charge, and the layer was put at the interface by hand. The potentials have no explicit long-range electrostatics. PET-MAD's energies favour large dipoles more than r²SCAN's do, so it probably exaggerates differences between layers. The slab's free faces can set its gap. The melt's height is fixed by an assumed volume for each oxide, which the added thickness mostly repeats.", "note": "This is one small glass. Its step scatters from glass to glass by 0.6 to 1.2 V, depending on the layer, so only the mean of many is a prediction. A state's shares are as the DFT code divides it among the atoms, and another division would give other shares.", "zero_of_the_shifts": "The blank only adds HfO₂ to HfO₂, which should shift nothing, yet its vacuum step lies 0.41 ± 0.05 V from that of the stack with no layer, for an unknown cause. So the zero of these shifts is unsure by about that much, and those from the blank were mostly more negative than the measured ones. This layer's mean shift is negative from the blank and positive from the stack with no layer, so the calculation doesn't show which way it moves a threshold.", "threshold_shift_of_all_cells_V": {"mean": -0.16, "standard_error": 0.075, "cells": 128, "mean_from_the_stack_with_no_layer": 0.25}, "r2SCAN": {"vacuum_step_hafnia_less_silica_eV": -2.997, "slab_gap_eV": 1.732, "highest_filled_state_shares": {"O": 0.94, "Si": 0.04, "Hf": 0.0, "Mg": 0.02, "Nb": 0.0}, "lowest_empty_state_shares": {"O": 0.31, "Si": 0.0, "Hf": 0.04, "Mg": 0.01, "Nb": 0.64}, "threshold_shift_V": 1.885, "largest_force_left_eV_per_angstrom": 0.077, "dopants": {"Mg": {"effective_coordination_number": 4.11, "oxygen_bond_angstrom": 2.018, "share_of_its_oxygens_on_Si": 0.35, "share_of_its_oxygens_on_Hf": 0.43}, "Nb": {"effective_coordination_number": 4.48, "oxygen_bond_angstrom": 1.915, "share_of_its_oxygens_on_Si": 0.2, "share_of_its_oxygens_on_Hf": 0.44}}, "Si_O_Si_bridges": 42, "oxygens_on_one_Si": 12, "O_O_bonds": 0}, "structure_from_the_learned_potentials": {"cell_angstrom": [10.5, 10.5, 30.0], "elements": "O O O Si O Si Si Si O O O O O O Si O Si Si O O O O O O Si O Si O O Si Si Si O Si O O O Si Si O O O O O O O O Si O O O Si O Si O O O O O O Si O Si O Si O Si O Si O Si O O O O O O O Hf O O O O O O Hf Hf Hf O Hf O Hf O O Hf O O O O O O O O O O Hf O O Hf O O O O Hf O Hf Hf O O O O Hf O Hf O O Hf O O O Hf Hf O O Hf Hf Hf Hf O Hf Hf O O Hf O O O O Mg Mg Mg O Nb O Nb O O O O O O Nb O O Mg Mg O Mg Nb O O Nb O O O Nb O", "tags": "101000111111111001111000110001010101111100111011101011100000001001110000112112112122122211111222121211211222112211112222212112211111212222212221111111111111111111111111111111111", "positions_angstrom": [[6.399, 7.724, 11.398], [4.009, 0.845, 5.683], [3.54, 9.693, 15.169], [4.506, 9.771, 5.798], [3.148, 3.468, 6.15], [2.521, 4.906, 6.747], [3.412, 5.169, 9.718], [8.337, 3.052, 8.898], [5.338, 10.347, 12.465], [9.975, 4.84, 13.912], [7.492, 0.728, 11.378], [2.093, 7.301, 12.192], [1.911, 5.317, 10.303], [9.017, 7.379, 13.434], [5.948, 0.295, 10.998], [4.399, 2.02, 8.043], [7.486, 9.611, 5.989], [5.142, 2.661, 9.322], [0.171, 1.26, 17.512], [5.105, 1.552, 10.492], [6.647, 6.754, 15.039], [7.993, 0.663, 5.848], [10.472, 0.589, 6.232], [8.596, 8.468, 5.575], [5.371, 6.232, 14.169], [6.452, 5.37, 10.327], [9.773, 7.464, 6.131], [3.448, 8.718, 5.087], [9.188, 4.302, 8.26], [1.667, 1.547, 14.458], [3.411, 1.947, 6.745], [9.449, 5.942, 12.83], [0.634, 7.739, 5.241], [7.993, 2.256, 11.656], [2.069, 1.305, 7.404], [1.107, 7.837, 9.821], [1.82, 6.974, 14.837], [2.746, 6.59, 13.473], [9.892, 3.21, 13.93], [6.688, 3.038, 8.872], [2.666, 6.396, 6.039], [0.243, 10.16, 8.628], [9.121, 8.644, 10.09], [4.244, 3.816, 10.019], [8.907, 2.406, 12.956], [9.349, 5.873, 6.058], [5.883, 9.788, 9.759], [1.276, 6.684, 10.928], [10.362, 6.197, 11.542], [8.902, 1.745, 8.126], [5.679, 5.274, 12.931], [9.834, 4.478, 6.772], [4.138, 6.426, 10.439], [6.7, 4.775, 11.806], [8.822, 2.88, 10.427], [1.863, 9.152, 6.927], [10.144, 7.732, 7.708], [6.03, 9.548, 5.216], [9.42, 3.087, 5.966], [0.948, 4.583, 6.92], [9.185, 1.55, 6.526], [3.348, 5.159, 8.104], [5.709, 6.843, 10.269], [7.209, 9.273, 7.552], [2.166, 7.961, 5.812], [0.873, 2.679, 13.636], [10.34, 8.615, 9.094], [8.166, 5.228, 12.214], [1.078, 0.036, 7.288], [4.611, 9.432, 7.396], [5.838, 8.989, 8.35], [5.655, 7.423, 8.738], [8.369, 0.811, 20.857], [5.281, 1.691, 15.081], [1.672, 4.282, 24.861], [4.587, 7.558, 17.438], [6.033, 9.438, 19.123], [4.111, 0.772, 24.911], [9.934, 0.777, 19.531], [10.192, 3.971, 17.636], [1.707, 2.535, 22.904], [8.622, 9.569, 19.009], [1.671, 0.781, 24.857], [6.924, 7.776, 24.862], [5.878, 0.688, 21.266], [5.549, 4.276, 23.388], [0.3, 4.278, 23.386], [8.217, 6.025, 24.486], [0.7, 6.189, 19.172], [7.07, 2.475, 20.752], [8.846, 9.436, 16.189], [1.996, 6.023, 20.792], [8.285, 4.219, 21.031], [4.114, 4.274, 24.912], [5.548, 0.774, 23.389], [9.362, 0.777, 24.913], [4.141, 0.627, 17.578], [1.709, 9.526, 22.903], [3.102, 4.181, 21.014], [9.364, 4.276, 24.911], [5.94, 5.952, 19.17], [3.405, 9.273, 19.113], [9.68, 2.529, 23.096], [3.087, 0.821, 20.721], [7.471, 4.37, 16.838], [8.215, 9.524, 24.487], [9.685, 9.53, 23.098], [4.432, 2.524, 23.098], [7.216, 9.579, 20.788], [0.554, 4.434, 21.248], [6.959, 6.027, 22.902], [9.683, 6.027, 23.092], [3.102, 7.776, 21.086], [4.548, 4.247, 19.461], [5.604, 2.393, 19.334], [9.782, 4.392, 19.668], [8.214, 2.526, 24.488], [4.434, 9.523, 23.095], [6.96, 9.521, 22.904], [6.923, 4.278, 24.858], [1.673, 7.775, 24.855], [4.559, 7.66, 19.595], [1.71, 6.023, 22.899], [9.838, 7.775, 19.621], [0.563, 7.767, 21.231], [4.434, 6.024, 23.095], [0.298, 0.78, 23.388], [4.22, 7.291, 13.74], [0.585, 0.735, 21.238], [5.806, 4.292, 21.18], [2.033, 9.529, 20.75], [2.035, 2.497, 20.861], [9.365, 7.774, 24.908], [5.85, 7.738, 21.205], [0.3, 7.776, 23.383], [5.552, 7.774, 23.388], [2.964, 6.024, 24.484], [2.964, 2.526, 24.487], [4.114, 7.774, 24.912], [7.228, 6.011, 20.798], [2.965, 9.523, 24.486], [6.957, 2.525, 22.905], [6.92, 0.775, 24.858], [5.956, 5.872, 16.949], [7.333, 1.396, 17.103], [1.927, 4.858, 16.752], [3.006, 1.313, 13.529], [8.549, 2.646, 19.085], [0.287, 9.997, 16.437], [4.672, 0.557, 19.568], [5.392, 2.149, 17.105], [2.771, 5.016, 13.507], [1.355, 6.736, 16.595], [4.725, 5.344, 15.391], [1.34, 2.953, 17.522], [8.368, 7.856, 21.004], [7.36, 7.549, 17.334], [2.221, 2.422, 15.818], [1.929, 8.564, 17.012], [4.952, 4.134, 17.5], [0.91, 0.251, 14.852], [4.522, 0.408, 14.098], [8.681, 6.061, 19.323], [3.406, 5.998, 19.307], [8.229, 8.157, 11.634], [8.509, 7.519, 15.344], [2.79, 2.992, 18.718], [3.122, 4.221, 15.198], [7.358, 9.383, 17.322], [5.817, 9.6, 16.293], [10.088, 6.964, 16.542], [8.474, 2.868, 17.04], [6.666, 3.163, 11.871], [0.54, 2.591, 19.52], [9.403, 2.749, 15.406], [3.887, 9.363, 17.018], [0.577, 9.521, 19.304]]}, "structure_after_r2SCAN": {"cell_angstrom": [10.5, 10.5, 30.0], "elements": "O O O Si O Si Si Si O O O O O O Si O Si Si O O O O O O Si O Si O O Si Si Si O Si O O O Si Si O O O O O O O O Si O O O Si O Si O O O O O O Si O Si O Si O Si O Si O Si O O O O O O O Hf O O O O O O Hf Hf Hf O Hf O Hf O O Hf O O O O O O O O O O Hf O O Hf O O O O Hf O Hf Hf O O O O Hf O Hf O O Hf O O O Hf Hf O O Hf Hf Hf Hf O Hf Hf O O Hf O O O O Mg Mg Mg O Nb O Nb O O O O O O Nb O O Mg Mg O Mg Nb O O Nb O O O Nb O", "tags": "101000111111111001111000110001010101111100111011101011100000001001110000112112112122122211111222121211211222112211112222212112211111212222212221111111111111111111111111111111111", "positions_angstrom": [[6.41, 7.698, 11.408], [4.009, 0.845, 5.683], [3.605, 9.72, 15.187], [4.506, 9.771, 5.798], [3.148, 3.468, 6.15], [2.521, 4.906, 6.747], [3.423, 5.161, 9.713], [8.343, 3.051, 8.887], [5.368, 10.354, 12.464], [9.98, 4.796, 13.901], [7.502, 0.724, 11.355], [2.078, 7.256, 12.209], [1.927, 5.302, 10.311], [9.056, 7.343, 13.434], [5.958, 0.296, 10.98], [4.399, 2.02, 8.043], [7.486, 9.611, 5.989], [5.148, 2.657, 9.31], [0.22, 1.202, 17.505], [5.114, 1.548, 10.486], [6.687, 6.708, 15.025], [7.993, 0.663, 5.848], [10.472, 0.589, 6.232], [8.596, 8.468, 5.575], [5.392, 6.201, 14.153], [6.483, 5.369, 10.314], [9.773, 7.464, 6.131], [3.448, 8.718, 5.087], [9.188, 4.302, 8.26], [1.685, 1.51, 14.414], [3.411, 1.947, 6.745], [9.457, 5.903, 12.814], [0.634, 7.739, 5.241], [7.994, 2.249, 11.634], [2.069, 1.305, 7.404], [1.105, 7.83, 9.829], [1.84, 6.925, 14.852], [2.755, 6.545, 13.474], [9.902, 3.169, 13.901], [6.696, 3.035, 8.872], [2.666, 6.396, 6.039], [0.243, 10.16, 8.628], [9.131, 8.639, 10.096], [4.263, 3.816, 10.019], [8.891, 2.37, 12.958], [9.349, 5.873, 6.058], [5.885, 9.77, 9.767], [1.272, 6.663, 10.916], [10.359, 6.15, 11.522], [8.902, 1.745, 8.126], [5.667, 5.244, 12.914], [9.834, 4.478, 6.772], [4.159, 6.407, 10.447], [6.699, 4.76, 11.787], [8.828, 2.888, 10.423], [1.863, 9.152, 6.927], [10.144, 7.732, 7.708], [6.03, 9.548, 5.216], [9.42, 3.087, 5.966], [0.948, 4.583, 6.92], [9.185, 1.55, 6.526], [3.348, 5.159, 8.104], [5.724, 6.834, 10.261], [7.209, 9.273, 7.552], [2.166, 7.961, 5.812], [0.882, 2.637, 13.6], [10.34, 8.616, 9.087], [8.153, 5.205, 12.245], [1.078, 0.036, 7.288], [4.611, 9.432, 7.396], [5.838, 8.989, 8.35], [5.655, 7.423, 8.738], [8.462, 0.757, 20.852], [5.315, 1.696, 15.09], [1.786, 4.221, 24.854], [4.66, 7.515, 17.44], [6.117, 9.385, 19.124], [4.225, 0.712, 24.904], [10.022, 0.724, 19.522], [10.248, 3.912, 17.633], [1.821, 2.474, 22.897], [8.706, 9.512, 19.007], [1.785, 0.721, 24.85], [7.038, 7.716, 24.855], [5.971, 0.63, 21.261], [5.663, 4.215, 23.381], [0.414, 4.218, 23.379], [8.331, 5.964, 24.479], [0.792, 6.144, 19.159], [7.17, 2.425, 20.739], [8.912, 9.388, 16.176], [2.088, 5.973, 20.779], [8.388, 4.165, 21.041], [4.228, 4.214, 24.905], [5.662, 0.713, 23.382], [9.475, 0.717, 24.906], [4.222, 0.581, 17.597], [1.823, 9.466, 22.896], [3.21, 4.126, 21.016], [9.478, 4.216, 24.904], [6.026, 5.896, 19.159], [3.487, 9.224, 19.125], [9.794, 2.469, 23.089], [3.17, 0.781, 20.712], [7.534, 4.293, 16.842], [8.329, 9.464, 24.48], [9.799, 9.469, 23.091], [4.546, 2.464, 23.091], [7.31, 9.528, 20.776], [0.66, 4.37, 21.238], [7.073, 5.966, 22.895], [9.797, 5.966, 23.085], [3.195, 7.723, 21.089], [4.642, 4.204, 19.454], [5.693, 2.35, 19.336], [9.865, 4.332, 19.669], [8.328, 2.466, 24.481], [4.547, 9.463, 23.088], [7.074, 9.46, 22.898], [7.037, 4.218, 24.851], [1.787, 7.715, 24.848], [4.644, 7.609, 19.595], [1.824, 5.963, 22.892], [9.926, 7.725, 19.613], [0.654, 7.701, 21.222], [4.548, 5.964, 23.088], [0.412, 0.72, 23.381], [4.224, 7.258, 13.76], [0.677, 0.686, 21.233], [5.911, 4.243, 21.177], [2.126, 9.482, 20.737], [2.123, 2.458, 20.845], [9.479, 7.714, 24.901], [5.944, 7.678, 21.2], [0.414, 7.715, 23.376], [5.666, 7.713, 23.381], [3.078, 5.963, 24.477], [3.077, 2.465, 24.48], [4.227, 7.713, 24.905], [7.318, 5.959, 20.786], [3.079, 9.462, 24.479], [7.071, 2.464, 22.898], [7.034, 0.715, 24.851], [6.023, 5.825, 16.922], [7.417, 1.318, 17.122], [1.984, 4.794, 16.746], [3.047, 1.329, 13.515], [8.626, 2.597, 19.094], [0.344, 9.962, 16.391], [4.763, 0.514, 19.569], [5.464, 2.107, 17.093], [2.793, 4.972, 13.521], [1.416, 6.694, 16.617], [4.773, 5.31, 15.392], [1.405, 2.916, 17.506], [8.463, 7.809, 20.998], [7.441, 7.501, 17.322], [2.226, 2.362, 15.801], [2.007, 8.522, 17.011], [5.011, 4.087, 17.488], [0.95, 0.197, 14.796], [4.561, 0.43, 14.077], [8.771, 6.005, 19.336], [3.491, 5.948, 19.306], [8.244, 8.139, 11.63], [8.567, 7.458, 15.335], [2.858, 2.965, 18.706], [3.187, 4.17, 15.192], [7.438, 9.342, 17.315], [5.892, 9.541, 16.31], [10.152, 6.93, 16.569], [8.546, 2.799, 17.031], [6.666, 3.148, 11.866], [0.617, 2.536, 19.51], [9.461, 2.69, 15.397], [3.961, 9.324, 17.012], [0.666, 9.47, 19.307]]}, "run_times": ["melt and quench of 2 cells with the learned potential PET-MAD, 64 runs (177 atoms): 2,523 to 6,088 s each on 4 vCPUs (AMD EPYC, Intel Xeon).", "r²SCAN relaxation, 128 runs (177 atoms): 108 to 919 s each on 16 vCPUs (AMD EPYC, Intel Xeon).", "HSE06 single point, 4 runs (177 atoms): 481 to 632 s each on 16 vCPUs (AMD EPYC)."]}